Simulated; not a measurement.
{"formula": "KBaFeO3", "space_group": "Cmce", "property": "phonon spectrum", "method": {"name": "harmonic phonons by finite displacements in r²SCAN+U", "program": "The DFT code for the forces and phonopy 4.13 for the interpolation, with our own scripts for the force constants and sums", "known_error": "In our tests of r²SCAN on magnetic insulators, mostly with a U, the highest optical frequency at Γ, without any longitudinal shift, was typically 1% from the measured one and at worst 35% (17 crystals), and the entropy, which lacks the spins' part, up to 22% too low (4)."}, "notes": ["The force constants are from frozen waves at 6 distinct wavevectors, on a superlattice that is at least 11 Å across.", "The LO–TO splitting is from Born charges and ε∞ found by perturbation theory with PBEsol+U, on the crystal as relaxed in PBEsol+U, with a U of 3.5 eV on Fe, so the longitudinal modes and the highest frequency are less sure than the rest.", "The sums over the modes are given whether or not the crystal survives to each temperature, and leave out anharmonicity, thermal expansion and the spins' part.", "An instability between the calculated wavevectors could be missed, as could a weak one to a uniform strain.", "The Debye temperature is that of a Debye spectrum with the same mean frequency, and can lie far from the usual one, which rests on the sound waves.", "The dispersion's lines are in the reciprocal axes of the conventional cell, and run from Γ up to the wave that doubles the primitive cell. A point with * is interpolated, which is least sure for the lowest branches, and can make a real mode imaginary. At ζ = 0 the longitudinal modes have their shift for that direction.", "Wavevectors q are in the reciprocal axes of the conventional cell. After ≡ comes the shortest equivalent one.", "The remaining notes are on the crystal's structure and ground state.", "In our tests on oxides, the gap in r²SCAN with a U missed measured ones by 0.5 eV on average, and was about as often too wide as too narrow.", "r²SCAN+U can choose the wrong magnetic order, or give one to a crystal that really has none."], "structure": {"cell": {"a": 5.813, "b": 11.56, "c": 12.803}, "sites": [["K", "8f", 0, 0.0479, 0.1416], ["Ba", "8f", 0, 0.1434, 0.5808], ["Fe", "8f", 0, 0.2304, 0.3365], ["O", "8e", 0.25, 0.2685, 0.25], ["O", "8f", 0, 0.0753, 0.3764], ["O", "8f", 0, 0.1703, 0.9511]], "relaxed_in": "r²SCAN+U (U = 2.5 eV on Fe)", "starting_structure": "a measured one from the Crystallography Open Database"}, "values": {"has_imaginary_modes": false, "highest_frequency_cm-1": 782, "optical_frequencies_at_gamma_cm-1": [35, 40, 41, 56, 68, 76, 82, 90, 92, 95, 96, 101, 106, 109, 111, 115, 116, 116, 117, 117, 118, 124, 128, 133, 135, 143, 151, 151, 154, 156, 164, 172, 174, 181, 184, 185, 192, 193, 196, 231, 235, 253, 254, 255, 257, 265, 271, 285, 288, 300, 318, 343, 353, 359, 360, 361, 380, 572, 574, 576, 583, 586, 628, 635, 643, 662, 662, 768, 781], "frequencies_at_zone_boundary_cm-1": {"q = (0, 0, 1/2)": [23, 23, 30, 30, 44, 44, 62, 62, 86, 86, 89, 89, 89, 89, 101, 101, 102, 102, 112, 112, 118, 118, 118, 118, 124, 124, 139, 139, 148, 148, 154, 154, 172, 172, 179, 179, 184, 184, 185, 185, 197, 197, 236, 236, 254, 254, 262, 262, 264, 264, 291, 291, 328, 328, 351, 351, 360, 360, 373, 373, 573, 573, 583, 583, 631, 631, 642, 642, 662, 662, 781, 781], "q = (1, 0, 0) ≡ (0, 1, 0)": [42, 42, 53, 62, 67, 69, 71, 73, 87, 88, 90, 92, 102, 102, 104, 104, 109, 110, 111, 118, 119, 120, 120, 121, 126, 132, 133, 141, 148, 148, 149, 154, 156, 157, 163, 169, 173, 174, 175, 180, 185, 199, 223, 235, 241, 250, 255, 266, 266, 276, 290, 291, 292, 304, 334, 352, 360, 364, 372, 377, 576, 586, 588, 594, 610, 624, 660, 662, 662, 667, 768, 773], "q = (1, 0, 1/2) ≡ (0, 1, 1/2)": [43, 43, 65, 65, 65, 65, 82, 82, 85, 85, 87, 87, 100, 100, 104, 104, 106, 106, 112, 112, 119, 119, 119, 119, 129, 129, 133, 133, 145, 145, 153, 153, 163, 163, 169, 169, 173, 173, 181, 181, 186, 186, 231, 231, 243, 243, 261, 261, 268, 268, 290, 290, 303, 303, 342, 342, 362, 362, 376, 376, 580, 580, 594, 594, 617, 617, 662, 662, 663, 663, 771, 771], "q = (1/2, 1/2, 1/2)": [55, 55, 67, 67, 70, 70, 83, 83, 88, 88, 90, 90, 98, 98, 102, 102, 107, 107, 107, 107, 126, 126, 128, 128, 137, 137, 139, 139, 146, 146, 152, 152, 178, 178, 180, 180, 204, 204, 209, 209, 232, 232, 233, 233, 243, 243, 246, 246, 281, 281, 295, 295, 305, 305, 314, 314, 378, 378, 379, 379, 576, 576, 593, 593, 596, 596, 609, 609, 743, 743, 744, 744], "q = (1/2, 1/2, 0)": [56, 56, 64, 64, 73, 73, 83, 83, 87, 87, 91, 91, 95, 95, 104, 104, 107, 107, 111, 111, 121, 121, 124, 124, 134, 134, 144, 144, 147, 147, 160, 160, 171, 171, 187, 187, 201, 201, 208, 208, 230, 230, 235, 235, 242, 242, 249, 249, 274, 274, 294, 294, 303, 303, 326, 326, 367, 367, 386, 386, 575, 575, 594, 594, 596, 596, 610, 610, 742, 742, 745, 745]}, "dispersion_cm-1": {"(ζ, 0, 0)": {"ζ = 0": [0, 0, 0, 35, 40, 41, 56, 68, 82, 90, 92, 95, 96, 96, 101, 106, 109, 115, 116, 116, 117, 117, 118, 124, 128, 133, 135, 143, 149, 151, 151, 156, 163, 164, 172, 174, 181, 184, 185, 192, 194, 196, 231, 235, 254, 255, 257, 265, 271, 285, 288, 300, 307, 318, 343, 353, 359, 360, 361, 380, 572, 574, 576, 583, 586, 628, 635, 643, 662, 710, 768, 781], "ζ = 1/2*": [57, 58, 62, 65, 72, 76, 77, 87, 88, 89, 90, 90, 92, 97, 101, 108, 109, 109, 110, 113, 117, 119, 122, 127, 128, 138, 139, 147, 150, 153, 154, 165, 166, 179, 180, 188, 197, 205, 208, 210, 221, 232, 236, 241, 243, 243, 246, 247, 276, 278, 292, 293, 297, 307, 318, 332, 363, 374, 379, 392, 579, 581, 584, 590, 592, 598, 605, 618, 740, 743, 743, 748], "ζ = 1": [42, 42, 53, 62, 67, 69, 71, 73, 87, 88, 90, 92, 102, 102, 104, 104, 109, 110, 111, 118, 119, 120, 120, 121, 126, 132, 133, 141, 148, 148, 149, 154, 156, 157, 163, 169, 173, 174, 175, 180, 185, 199, 223, 235, 241, 250, 255, 266, 266, 276, 290, 291, 292, 304, 334, 352, 360, 364, 372, 377, 576, 586, 588, 594, 610, 624, 660, 662, 662, 667, 768, 773]}, "(0, ζ, 0)": {"ζ = 0": [0, 0, 0, 35, 40, 41, 56, 68, 76, 82, 90, 92, 96, 97, 101, 108, 109, 111, 115, 116, 116, 117, 118, 119, 124, 128, 133, 135, 151, 151, 154, 156, 163, 164, 172, 174, 181, 185, 192, 193, 196, 214, 231, 235, 253, 254, 255, 257, 271, 273, 285, 288, 300, 318, 343, 353, 359, 360, 361, 391, 572, 574, 576, 583, 628, 635, 637, 662, 662, 674, 768, 781], "ζ = 1/2*": [26, 33, 43, 50, 57, 58, 72, 74, 74, 83, 88, 95, 97, 101, 102, 107, 109, 110, 115, 115, 117, 118, 119, 120, 121, 126, 131, 136, 148, 149, 153, 154, 154, 163, 163, 174, 180, 182, 186, 186, 197, 200, 225, 237, 247, 253, 254, 260, 274, 274, 283, 295, 296, 310, 339, 352, 359, 363, 367, 381, 575, 580, 582, 587, 620, 626, 652, 660, 664, 671, 768, 777], "ζ = 1": [42, 42, 53, 62, 67, 69, 71, 73, 87, 88, 90, 92, 102, 102, 104, 104, 109, 110, 111, 118, 119, 120, 120, 121, 126, 132, 133, 141, 148, 148, 149, 154, 156, 157, 163, 169, 173, 174, 175, 180, 185, 199, 223, 235, 241, 250, 255, 266, 266, 276, 290, 291, 292, 304, 334, 352, 360, 364, 372, 377, 576, 586, 588, 594, 610, 624, 660, 662, 662, 667, 768, 773]}, "(0, 0, ζ)": {"ζ = 0": [0, 0, 0, 35, 40, 41, 57, 68, 76, 82, 90, 95, 96, 97, 101, 106, 109, 111, 115, 116, 116, 117, 117, 118, 124, 128, 133, 135, 143, 151, 154, 156, 160, 164, 172, 174, 184, 185, 192, 193, 196, 207, 231, 239, 253, 254, 255, 257, 265, 271, 285, 300, 318, 339, 343, 353, 359, 360, 361, 380, 572, 574, 580, 586, 628, 635, 637, 643, 662, 662, 777, 781], "ζ = 1/4*": [12, 15, 31, 31, 42, 43, 47, 77, 79, 84, 85, 92, 97, 97, 98, 99, 106, 108, 111, 115, 116, 117, 118, 119, 122, 128, 135, 138, 144, 152, 153, 154, 165, 169, 175, 177, 180, 189, 190, 190, 192, 204, 233, 238, 252, 255, 258, 259, 264, 269, 287, 297, 321, 335, 345, 353, 359, 361, 365, 379, 572, 573, 581, 585, 629, 633, 639, 643, 662, 662, 779, 781], "ζ = 1/2": [23, 23, 30, 30, 44, 44, 62, 62, 86, 86, 89, 89, 89, 89, 101, 101, 102, 102, 112, 112, 118, 118, 118, 118, 124, 124, 139, 139, 148, 148, 154, 154, 172, 172, 179, 179, 184, 184, 185, 185, 197, 197, 236, 236, 254, 254, 262, 262, 264, 264, 291, 291, 328, 328, 351, 351, 360, 360, 373, 373, 573, 573, 583, 583, 631, 631, 642, 642, 662, 662, 781, 781]}}, "density_of_states": {"bin_width_cm-1": 40, "percent_of_modes": [1, 9, 21, 14, 10, 7, 7, 7, 2, 6, 0, 0, 0, 0, 7, 4, 1, 1, 2, 2]}, "mean_frequency_cm-1": 254, "mean_frequency_by_element_cm-1": {"K": 114, "Ba": 101, "Fe": 283, "O": 342}, "debye_temperature_of_the_mean_frequency_K": 488, "widest_gap_cm-1": 180, "branch_groups": [{"branches": 60, "range_cm-1": [0, 392], "kinetic_energy_percent": {"O": 43, "Ba": 20, "K": 20, "Fe": 17}}, {"branches": 12, "range_cm-1": [572, 782], "kinetic_energy_percent": {"O": 84, "Fe": 16}}], "zero_point_energy_meV_per_atom": 47.3, "vibrational_free_energy_meV_per_atom": {"50 K": 47, "100 K": 43, "200 K": 27, "298 K": 2, "600 K": -116, "1000 K": -329}, "vibrational_entropy_J_per_K_mol_atoms": {"50 K": 3.2, "100 K": 9.8, "200 K": 20.8, "298 K": 28.8, "600 K": 44.7, "1000 K": 57.1}, "isochoric_heat_capacity_J_per_K_mol_atoms": {"50 K": 6.3, "100 K": 12.8, "200 K": 18.7, "298 K": 21.3, "600 K": 23.8, "1000 K": 24.5}, "isochoric_specific_heat_at_298_K_J_per_g_K": 0.456, "mean_on_site_force_constant_N_per_m": {"K": 33, "Ba": 102, "Fe": 362, "O": 151}, "rms_displacement_along_one_axis_at_298_K_Å": {"K": 0.139, "Ba": 0.098, "Fe": 0.085, "O": 0.124}, "rms_displacement_along_one_axis_at_0_K_Å": {"K": 0.064, "Ba": 0.039, "Fe": 0.041, "O": 0.068}, "rms_displacement_by_axis_at_298_K_Å": {"K": {"a": 0.144, "b": 0.128, "c": 0.145}, "Ba": {"a": 0.116, "b": 0.089, "c": 0.087}, "Fe": {"a": 0.084, "b": 0.089, "c": 0.081}, "O": {"a": 0.134, "b": 0.127, "c": 0.11}}}, "ground_state": {"method": "r²SCAN+U", "program": "dft", "energy_above_hull_meV_per_atom": 0, "magnetic_order": "antiferromagnetic"}, "notes_on_the_results": {"notes": ["The optical frequencies at Γ are without the shift of the longitudinal modes, which takes none above the highest.", "The zone's boundary is listed only where a wave doubles the cell. The softest mode there has 56% of its kinetic energy on Ba, 19% on O, 13% on Fe and 12% on K, and moves the atoms mostly along a. O moves furthest.", "The forces are those of its calculated antiferromagnetic order at 0 K."]}, "run_times": {"this_property": ["r²SCAN+U single point, 97 runs (spin-polarised): from 29 s (48 atoms, 32 k-points) to 4.3 min (96 atoms, 16 k-points) on 16 vCPUs (AMD EPYC), summing to 3.0 h.", "PBEsol+U single point (48 atoms, 12 k-points, spin-polarised): 39 s on 4 vCPUs (AMD EPYC).", "PBEsol+U single point (48 atoms, 60 k-points, spin-polarised): 26 s on 16 vCPUs (AMD EPYC).", "PBEsol+U relaxation (48 atoms, 12 k-points, spin-polarised, 5 steps): 27 s on 16 vCPUs (AMD EPYC).", "PBEsol+U single point with band energies, 3 runs (48 atoms, 60 k-points, spin-polarised): from 38 s (bands at 12 k-points) to 75 s (bands at 52 k-points) on 16 vCPUs (AMD EPYC), summing to 2.6 min.", "PBEsol+U DFPT permittivity and Born charges with their ground state (48 atoms, 24 k-points, further k-points of its own for the field's response, spin-polarised): 1.8 min on 16 vCPUs (AMD EPYC).", "phonopy, phonon spectrum and thermal properties from given force constants (24 atoms): 12 s on 4 vCPUs (Intel Xeon).", "phonopy, phonon density of states from given force constants (24 atoms): 5 s on 4 vCPUs (Intel Xeon).", "phonopy, phonon dispersion from given force constants (24 atoms): 2 s on 4 vCPUs (Intel Xeon).", "Together these used 49 vCPU-hours."]}}